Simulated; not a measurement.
{"formula": "Ba3(BO3)P", "space_group": "P6_3/mmc", "property": "surface energy and band edges", "of": {"face": "(1 0 -1 0)", "termination": "2 O, with Ba2B at 0.69 Å beneath it as cut"}, "method": {"name": "r²SCAN on a slab, with HSE06 for the band edges that are marked so", "program": "dft", "known_error": "In our tests on ten faces, ionisation energies were on average 0.4 eV off in HSE06 and 0.8 in r²SCAN, and up to 1.1 and 1.7 too low (MgO), and seven faces' affinities 0.3 and 0.4 eV off on average, and up to 0.9 and 1.2; the surface energy is untested."}, "notes": ["The band edges are the crystal's own, and leave out the face's states in the gap.", "The cut breaks 16.0 Ba–O (2.73 to 2.76 Å) and 5.3 Ba–P (3.46 Å) bonds per nm², for the two new faces together.", "The slab is bare and stoichiometric. A learned potential (PET-OMat) chose its cut and starting positions, from which r²SCAN relaxed it, with its middle held. A reconstruction may have been missed.", "The remaining notes are on the crystal's structure and ground state.", "The gap in r²SCAN is typically 20 to 30% too narrow, by our tests."], "caution": "Some of these results are doubtful; see the notes after them.", "values": {"surface_energy_J_per_m2": 0.73, "ionisation_energy_eV": 2.32, "electron_affinity_eV": 0.57, "ionisation_energy_hse06_eV": 2.6, "electron_affinity_hse06_eV": 0.34, "gap_at_face_eV": 1.0, "empty_surface_states_below_conduction_bottom_eV": 0.76, "tensile_surface_stress_averaged_over_directions_N_per_m": 0.5, "outer_atoms_move_out_from_slab_middle_A": {"O": {"least": -1.08, "greatest": -0.03}}}, "structure": {"cell": {"a": 5.515, "c": 13.615}, "sites": [["Ba", "2b", 0, 0, 0.25], ["Ba", "4f", "1/3", "2/3", 0.5989], ["B", "2c", "1/3", "2/3", 0.25], ["P", "2a", 0, 0, 0], ["O", "6h", 0.4785, 0.957, 0.25]], "relaxed_in": "r²SCAN", "starting_structure": "a measured one from the Crystallography Open Database", "slab": {"atoms": 80, "thickness_A": 23.9, "surface_cell": {"a": 5.51, "b": 13.61, "gamma": 90.0}}}, "ground_state": {"method": "r²SCAN", "program": "dft", "energy_above_hull_meV_per_atom": 0, "magnetic_order": "none"}, "notes_on_the_results": {"notes": ["Relaxing moves Ba atoms by up to 2.1 Å, so the values are of a face that has rearranged, and may no longer end as it was cut.", "The lowest of the face's empty states lies only 1.33 eV under the vacuum level, and so may reach well outside the face."]}, "run_times": {"this_property": ["The learned potential PET-OMat, first guess at the structure, which DFT may not use (16 atoms): 9 s on 4 vCPUs (AMD EPYC).", "The learned potential PET-OMat, screening and relaxations of candidate slabs, 4 runs (at most 128 atoms): from 67 s (1 face) to 11 min (13 faces) on 16 vCPUs, summing to 18 min.", "r²SCAN relaxation in a fixed cell, 6 runs (cell with vacuum): from 22 s (32 atoms, 6 k-points, 7 steps) to 1.7 min (80 atoms, 6 k-points, 7 steps) on 16 vCPUs (AMD EPYC), summing to 6.9 min.", "r²SCAN single point, 14 runs: from 11 s (16 atoms, 500 k-points) to 2.5 min (64 atoms, 60 k-points, cell with vacuum) on 16 vCPUs (AMD EPYC), summing to 12 min.", "r²SCAN single point, 7 runs: from 8 s (16 atoms, 32 k-points) to 40 s (32 atoms, 16 k-points, cell with vacuum) on 4 vCPUs (AMD EPYC), summing to 2.9 min.", "r²SCAN single point with band energies, 3 runs (cell with vacuum): from 61 s (64 atoms, 18 k-points, bands at 18 k-points) to 5.0 min (80 atoms, 18 k-points, bands at 22 k-points) on 16 vCPUs (AMD EPYC), summing to 9.3 min.", "r²SCAN single point with band energies (16 atoms, 32 k-points, bands at 1 k-point): 8 s on 4 vCPUs (AMD EPYC).", "HSE06 single point with band energies (16 atoms, 32 k-points, bands at 1 k-point): 22 s on 16 vCPUs (AMD EPYC).", "HSE06 single point (80 atoms, 2 k-points, cell with vacuum): 48 min on 32 vCPUs (AMD EPYC).", "HSE06 single point, 2 runs (6 k-points, cell with vacuum): 6.8 min (32 atoms) and 30 min (48 atoms) on 16 vCPUs (AMD EPYC).", "Together these used 48 vCPU-hours.", "These runs were for 5 cuts of its faces together."]}}